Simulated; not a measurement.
{"formula": "Ag4TiTe4", "space_group": "I-42m", "property": "spin–orbit splittings at the band edges", "method": {"name": "r²SCAN with spin–orbit coupling", "program": "dft", "known_error": "In our tests on 11 semiconductors with no atom heavier than tellurium, r²SCAN's split-off energies were typically 5% under the measured ones (in Carrier and Wei, arXiv:cond-mat/0403409), while its gaps are usually too narrow, and its spin splittings have had only one test against measurement (Sakano et al., arXiv:1205.3005)."}, "notes": ["The bands, and so the gap, were made self-consistent with spin–orbit coupling, with no atom moved.", "Coordinates of k are in the reciprocal axes of the conventional cell.", "The remaining notes are on the crystal's structure and ground state.", "r²SCAN+rVV10 puts Cu's and Ag's filled d levels too high, so such a compound's gap is typically 0.6 to 1.1 eV too narrow, and can close.", "With spin–orbit coupling a gap in r²SCAN+rVV10 is usually too narrow, so it needn't be nearer the real one than the gap without."], "values": {"r²SCAN_gap_without_the_coupling_eV": 1.13, "r²SCAN_gap_with_the_coupling_eV": 1.02, "valence_top_at": "near k = (0.46, 0.45, 0)", "conduction_bottom_at": "near k = (0.17, 0.17, 1)", "valence_spin_splitting_meV": 150, "valence_spin_splitting_coefficient_α_eV_Å": 1.2, "conduction_spin_splitting_meV": 23}, "structure": {"cell": {"a": 6.408, "c": 12.61}, "sites": [["Ag", "4c", 0, 0.5, 0], ["Ag", "4e", 0, 0, 0.2505], ["Ti", "2a", 0, 0, 0], ["Te", "8i", 0.2428, 0.2428, 0.1226]], "relaxed_in": "r²SCAN+rVV10", "starting_structure": "a calculated one, made by putting other elements into a structure from the Materials Project or the Crystallography Open Database and relaxing it with the learned potential PET-OMat"}, "ground_state": {"method": "r²SCAN+rVV10", "program": "dft", "energy_above_hull_meV_per_atom": 52, "magnetic_order": "none"}, "notes_on_the_results": {"notes": ["Without the coupling, neither edge is a threefold level that lies clear of the other bands, so no split-off energy is given.", "Spins at the valence edge: the band's two branches lie 151 meV apart. The edge lies 0.065 Å⁻¹ from the zone-boundary point k = (0.5, 0.5, 0), where time reversal makes them meet, and 37 meV higher than the band there. Near that point they part by 2αk, with a linear coefficient α of 1.17 eV Å along [1 1 0] and next to nothing across it. The spins keep mostly to one axis, along [1 −1 0]. Their component along it makes up 100% of their squared length, with each direction of k weighted by its splitting squared. The points that are equivalent to it, or nearly, have other axes, and over them all the share is 50%. Rashba's pattern makes up 49% of the spins' squared length, with the same weights.", "Spins at the conduction edge: the band's two branches lie 23 meV apart. The edge is a valley away from the k-points at which time reversal makes them meet, so it has no linear coefficient. Of such points the band comes nearest to the edge at the zone-boundary point k = (0, 0, 1), 70 meV higher, near which its branches part by 2αk, with α of 0.08 eV Å across [0 0 1] and next to nothing along it."]}, "run_times": {"this_property": ["r²SCAN single point, 2 runs (9 atoms): 10 s (32 k-points) and 17 s (147 k-points) on 4 vCPUs (AMD EPYC).", "r²SCAN single point with band energies, 2 runs (9 atoms, 32 k-points, bands at 41 k-points): 21 to 24 s each on 4 vCPUs (AMD EPYC).", "r²SCAN+SOC single point with band energies (9 atoms, 32 k-points, with a search for the band edges over many further k-points): 38 s on 16 vCPUs (AMD EPYC).", "Together these used 15 vCPU-minutes."]}}